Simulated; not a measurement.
{"formula": "Co6O5F7", "space_group": "P1", "property": "band gap and magnetic moments under pressure", "method": {"name": "r²SCAN+U (U = 2.3 eV on Co), from cells of slightly less and more volume with the shape and atoms relaxed, at 0 K", "program": "dft", "known_error": "In our tests of r²SCAN on nine mostly stiff crystals without moments, the gap's dE/d ln V was on average 1.0 eV from the measured one and its dE/dP 7 meV per GPa, though a soft crystal's error per GPa can be many times that, and those tests say nothing of a magnet's slopes."}, "notes": ["The remaining notes are on the crystal's structure and ground state.", "In our tests on five chlorides and bromides, the gap in r²SCAN with a U was up to 1.5 eV too narrow. We have tested no fluoride, whose gap may be several eV too narrow.", "r²SCAN+U can choose the wrong magnetic order, or give one to a crystal that really has none."], "caution": "Some of these results are doubtful; see the notes after them.", "structure": {"cell": {"a": 5.461, "b": 5.549, "c": 6.921, "alpha": 74.85, "beta": 73.85, "gamma": 71.9}, "sites": [["Co", "1a", 0, 0, 0], ["Co", "1a", 0.0194, -0.0139, 0.5099], ["Co", "1a", 0.3452, 0.3079, 0.6684], ["Co", "1a", 0.3737, 0.3004, 0.1727], ["Co", "1a", 0.6938, 0.6782, 0.3418], ["Co", "1a", 0.6977, 0.5971, 0.8181], ["O", "1a", 0.2639, 0.2135, 0.4644], ["O", "1a", 0.4526, 0.3922, 0.8747], ["O", "1a", 0.6628, 0.0164, 0.1656], ["O", "1a", 0.7939, 0.7439, 0.5377], ["O", "1a", 0.9989, 0.325, 0.8286], ["F", "1a", 0.0698, 0.607, 0.1677], ["F", "1a", 0.1309, 0.0667, 0.1991], ["F", "1a", 0.3279, 0.6797, 0.4973], ["F", "1a", 0.3933, 0.9169, 0.8424], ["F", "1a", 0.6088, 0.5471, 0.1368], ["F", "1a", 0.7053, 0.2911, 0.5046], ["F", "1a", 0.9262, 0.8489, 0.8141]], "relaxed_in": "r²SCAN+U (U = 2.3 eV on Co)", "starting_structure": "a calculated one from the Materials Project"}, "values": {"gap_slope_with_pressure_meV_per_GPa": null, "gap_slope_with_log_volume_eV": null, "least_direct_gap_slope_with_log_volume_eV": null, "hydrostatic_bulk_modulus_GPa": 149}, "ground_state": {"method": "r²SCAN+U", "program": "dft", "energy_above_hull_meV_per_atom": 134, "band_gap_eV": 0.68, "magnetic_order": "ferrimagnetic", "kind_of_order_is_decided_in_this_method": false}, "notes_on_the_results": {"notes": ["With 2% less and more volume (steps of 0.02 in ln V), and the shape and atoms relaxed, in the same magnetic order, the pressure changes by +3.14 and −2.81 GPa, which is a bulk modulus of 149 GPa. Each 1% of volume changes a by 0.28%, b by 0.36% and c by 0.35%, and the angles too.", "The r²SCAN+U gap changes by +60 meV when squeezed and by −103 meV when stretched. Those make no single slope. The squeezed side alone gives a dE/d ln V of −3.01 eV and the stretched side −5.14, and neither counts as a result.", "The least direct gap changes by +59 meV when squeezed and by −102 meV when stretched. Those make no single slope. The squeezed side alone gives a dE/d ln V of −2.95 eV and the stretched side −5.08, and neither counts as a result.", "The integral of the spin density's size, which is 1.00 μB per atom, changes by −0.84% when squeezed and by +0.90% when stretched, so d ln m/d ln V is 0.43. The net moment doesn't change.", "The remaining notes are on the crystal's structure and ground state.", "Another structure of this formula, one from the Materials Project in space group P1 too but with its atoms arranged differently, lies 19 meV per atom below the crystal."]}, "run_times": {"this_property": ["r²SCAN+U relaxation in a fixed cell, 11 runs (18 atoms, 245 k-points, spin-polarised): from 2.0 min (4 steps) to 8.6 min (6 steps) on 16 vCPUs, summing to 54 min.", "r²SCAN+U single point with band energies, 3 runs (18 atoms, 245 k-points, spin-polarised): from 73 s (bands at 93 k-points) to 2.2 min (bands at 111 k-points) on 16 vCPUs, summing to 4.7 min.", "Together these used 16 vCPU-hours."]}}